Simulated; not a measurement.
{"what": "The passage of one Co atom through monolayer 1T-ZrS₂ with no defect.", "series": ["Metals through monolayer 1T-ZrS₂ with no defect (the metal changes)", "Co through openings in monolayer 1T-ZrS₂ (the opening changes)", "Co through sheets with no defect (the sheet changes)"], "method": "Plane-wave PAW DFT in our DFT code, with a smooth cutoff about 510 eV, Gaussian smearing of 0.01 eV, a dipole correction and a search for lower electronic states at each minimum and top. Structures, and every value that names no other method, are from r²SCAN+rVV10 on Γ alone, at its own lattice constant. The values of HSE06+rVV10, rev-vdW-DF2, RPBE are single points at those structures, and not their own minima or saddles. HSE06's rVV10 has our DFT code's own fitted damping. RPBE has no dispersion. Each value under energies includes the change that r²SCAN+rVV10 gave on a Γ-centred 3×3 k-mesh. The periodic cell is neutral, with one guest, and the sheet free-standing, with no substrate, metal film or field. Energies are static, with no zero-point or thermal terms, and with collinear spin and no spin–orbit coupling.", "search": "The learned potential PET-MAD-S 1.6 proposed the structures: it dropped the atom on up to ten spots of each face (or of one, where they're alike) and put it at 16 random places in the sheet, all within 2.4 Å of the cell's middle, and relaxed 12 ways through, of which 3 had their minima relaxed in DFT. The minima and tops given here were then relaxed in r²SCAN+rVV10, with every atom free and the cell fixed, the tops by a climbing elastic band. The atom was also dropped on any of the usual sites that those lacked in r²SCAN+rVV10 itself. The path is the lowest over all those hops, which may be joined through copies by symmetry. Hops that looked far lower than the highest weren't climbed. No path was tried on which the atom stays behind in place of one of the sheet's, so a lower route may exist. The landings and the path were chosen on the coarser k-mesh. In choosing the deepest minimum, one more within 0.15 eV of the lowest was also compared on the finer one.", "lab_check": "The barriers are unchecked, as we found no measured one for a metal's passage through a known opening. Against related measurements, mostly on supported sheets or bulk crystals, r²SCAN+rVV10 missed two of our marks. Taking a top under the free atom's energy plus 0.3 eV as passable, it gave 4 of 5 reported outcomes (3 of them inferred with DFT's help), but not the only one that was blocked, Au at bilayer silica. For K on graphene it gave a binding 46% (0.46 eV) stronger, and a height just over 7% lower, than those on graphite, against marks of 25% and 7%. It met our marks on 6 bond lengths in graphene's holes (1.2% off on average; 4 are EXAFS fits of N-doped carbon powders) and on adatoms' sites and magnetism (5 of 6 right, but not Co's site).", "known_errors": "The search can miss a lower path or minimum. A second one, with other random starts and twice the effort, moved 5 of 58 random cases' barriers by over 0.1 eV: one down by 0.4 eV (53%), and four up by 8 to 14%. Another learned potential led DFT to a barrier over 0.1 eV lower in 2 of 27 (by 4 to 5%), and to such a deeper minimum in 1 of 28 (by 7% of its binding). Cells about twice as large moved 10 barriers by 0.05 eV on average (1.5% of their mean, but 45% of the smallest), and their binding energies by up to 7%, though the cases that depend most on the k-mesh weren't among them. In 4 cases VASP, on the same structures, differed by up to 0.02 eV in the barrier (at most 8%) and up to 0.13 eV in the binding energy (29% of that one).", "definitions": "A minimum counts if the guest has pulled none of the sheet's atoms from its place, or else only where no other was found. A landing is the lowest such one that an atom dropped from that side relaxed into, which can lie within the sheet, or at which the proposed paths stopped at over 1.9 Å from the middle on that side, if the way from there has the same top. A barrier is the path's top over that landing, so it leaves out the energy to get away again afterwards. The binding energy is the free atom's and the empty sheet's, less that of the deepest minimum that counts, which needn't lie on the path. A height is over the sheet's middle plane, as that lies about the atom. The solid metal is hcp Co.", "empty_sheet": {"cell": "Zr16S32", "unstrained_lattice_constant_A": 3.678, "faces_are_alike": true, "widest_straight_channel_radius_to_the_nuclei_A": 1.21, "cell_moment_muB": {"r²SCAN+rVV10": 0.0, "HSE06+rVV10": 0.0, "rev-vdW-DF2": 0.0, "RPBE": 0.0}, "highest_filled_and_lowest_empty_level_from_the_upper_vacuum_eV": {"r²SCAN+rVV10": [-6.78, -5.27], "HSE06+rVV10": [-7.12, -5.12]}}, "free_atom_moment_muB": {"r²SCAN+rVV10": 3.0, "HSE06+rVV10": 3.0, "rev-vdW-DF2": 3.0, "RPBE": 3.0}, "outcome": "In r²SCAN+rVV10 the cell's moment is 3 μB at the upper landing and 1 at the top, so the barrier assumes that the spin changes freely on the way.", "energies": {"barrier_from_above_eV": {"r²SCAN+rVV10": 2.2, "HSE06+rVV10": 2.4, "rev-vdW-DF2": 1.81, "RPBE": 1.98}, "binding_energy_eV": {"r²SCAN+rVV10": 3.91, "HSE06+rVV10": 2.98, "rev-vdW-DF2": 4.3, "RPBE": 3.45}, "top_over_the_free_atom_eV": {"r²SCAN+rVV10": -1.6, "HSE06+rVV10": -0.64, "rev-vdW-DF2": -2.23, "RPBE": -1.37}, "top_over_the_deepest_minimum_eV": {"r²SCAN+rVV10": 2.31, "HSE06+rVV10": 2.35, "rev-vdW-DF2": 2.07, "RPBE": 2.08}, "deepest_minimum_over_the_solid_metal_eV": {"r²SCAN+rVV10": 0.99}, "top_over_the_solid_metal_eV": {"r²SCAN+rVV10": 3.3}}, "agreement": {"barrier_from_above": "The 4 functionals span 0.59 eV (27% of r²SCAN+rVV10's value), and agree on the sign.", "binding_energy": "The 4 functionals span 1.32 eV (34% of r²SCAN+rVV10's value), and agree on the sign.", "top_over_the_free_atom": "The 4 functionals span 1.59 eV (99% of r²SCAN+rVV10's value), and agree on the sign."}, "rates": {"about": "log₁₀ of the passages a second of an atom at the upper landing, by Arrhenius's law with an assumed, and not calculated, attempt frequency of 10¹³ per second. It leaves out getting away on the far side, and the atom's leaving by easier ways.", "at_100_C": {"r²SCAN+rVV10": -16.7, "HSE06+rVV10": -19.4, "rev-vdW-DF2": -11.4, "RPBE": -13.7, "spread_in_decades": 8.0}, "at_400_C": {"r²SCAN+rVV10": -3.5, "HSE06+rVV10": -5.0, "rev-vdW-DF2": -0.6, "RPBE": -1.8, "spread_in_decades": 4.4}}, "landing_from_above": {"height_A": 1.97, "nearest_neighbours_A": {"S": [2.21, 2.21, 2.21], "Zr": [2.93, 2.93, 2.93]}, "guest_hirshfeld_moment_muB": 1.89, "guest_bader_charge_e": 0.62, "largest_move_of_a_sheet_atom_A": 0.07, "cell_moment_muB": {"r²SCAN+rVV10": 3.0, "HSE06+rVV10": 3.0, "rev-vdW-DF2": 1.0, "RPBE": 1.0}, "about_the_moments": "On the finer k-mesh r²SCAN+rVV10 gives the cell 2.78 μB, so these moments, and the splitting of any levels, come partly from the coarser one.", "highest_filled_and_lowest_empty_level_from_the_upper_vacuum_eV": {"r²SCAN+rVV10": [-5.18, -5.06], "HSE06+rVV10": [-5.22, -4.91]}}, "deepest_minimum": {"height_A": -1.16, "nearest_neighbours_A": {"S": [2.19, 2.19, 2.19, 2.49], "Zr": [2.65, 2.65, 2.65]}, "guest_hirshfeld_moment_muB": 1.24, "guest_bader_charge_e": 0.37, "largest_move_of_a_sheet_atom_A": 0.22, "cell_moment_muB": {"r²SCAN+rVV10": 1.0, "HSE06+rVV10": 1.0, "rev-vdW-DF2": 1.0, "RPBE": 1.0}, "highest_filled_and_lowest_empty_level_from_the_upper_vacuum_eV": {"r²SCAN+rVV10": [-5.97, -5.31], "HSE06+rVV10": [-6.26, -5.17]}}, "top_of_the_path": {"height_A": -0.13, "nearest_neighbours_A": {"S": [2.12, 2.33, 2.33], "Zr": [2.36, 2.52, 2.52]}, "guest_hirshfeld_moment_muB": 1.08, "guest_bader_charge_e": 0.18, "sheet_bonds_opened": ["S–Zr from 2.57 to 4.28 Å"], "largest_move_of_a_sheet_atom_A": 0.89, "cell_moment_muB": {"r²SCAN+rVV10": 1.0, "HSE06+rVV10": 1.0, "rev-vdW-DF2": 1.0, "RPBE": 1.0}, "highest_filled_and_lowest_empty_level_from_the_upper_vacuum_eV": {"r²SCAN+rVV10": [-6.04, -5.26], "HSE06+rVV10": [-6.49, -5.11]}, "energy_of_bending_the_sheet_alone_eV": 1.79}, "path": {"about": "From above to below, in r²SCAN+rVV10, without the finer mesh. Energies count from the landing from above, and the images' include the smearing's entropy.", "steps": [{"minimum_eV": 0.0, "height_A": 1.97, "nearest_neighbours_A": {"S": [2.21, 2.21, 2.21], "Zr": [2.93, 2.93, 2.93]}}, {"hop": "climbed", "top_eV": 2.18, "images_height_A": [1.97, 1.14, 0.8, -0.13, -0.47, -0.8, -1.0, -1.12, -1.16], "images_eV": [0.0, 0.03, 0.97, 2.18, 2.04, 1.88, 0.92, 0.26, 0.0], "images_cell_moment_muB": [3.0, 1.0, 1.0, 1.0, 1.0, 1.0, 1.0, 1.0, 1.0]}, {"minimum_eV": 0.0, "height_A": -1.16, "nearest_neighbours_A": {"S": [2.19, 2.19, 2.19, 2.49], "Zr": [2.65, 2.65, 2.65]}}, {"hop": "not climbed, as it looked far lower than the highest"}, {"minimum_eV": 0.0, "height_A": -1.97, "nearest_neighbours_A": {"S": [2.21, 2.21, 2.21], "Zr": [2.93, 2.93, 2.93]}}], "higher_paths_tops_eV": [2.3]}, "structures": {"about": "Cartesian positions in Å, from r²SCAN+rVV10, of the guest and of 24 of the sheet's atoms about its way.", "cell": [[14.714, 0.0, 0.0], [-7.357, 12.742, 0.0], [0.0, 0.0, 17.0]], "empty": ["Zr -0.92 1.59 0.00", "S 0.92 0.53 1.44", "S -0.92 -0.53 -1.44", "S -0.92 3.72 1.44", "S -2.76 2.65 -1.44", "Zr 2.76 -4.78 0.00", "Zr 0.92 -1.59 0.00", "S 2.76 -2.65 1.44", "S 0.92 -3.72 -1.44", "Zr 2.76 1.59 0.00", "S 4.60 0.53 1.44", "S 2.76 -0.53 -1.44", "Zr 0.92 4.78 0.00", "S 2.76 3.72 1.44", "S 0.92 2.65 -1.44", "Zr 4.60 -1.59 0.00", "S -4.60 -2.65 1.44", "Zr -4.60 1.59 0.00", "S -2.76 0.53 1.44", "S -4.60 -0.53 -1.44", "Zr -0.92 -4.78 0.00", "Zr -2.76 -1.59 0.00", "S -0.92 -2.65 1.44", "S -2.76 -3.72 -1.44"], "landing_from_above": ["Co -0.92 -0.53 1.94", "Zr -0.92 1.61 -0.05", "S 0.95 0.55 1.49", "S -0.92 -0.53 -1.49", "S -0.92 3.69 1.45", "S -2.76 2.66 -1.45", "Zr 2.76 -4.78 0.00", "Zr 0.94 -1.60 -0.05", "S 2.74 -2.64 1.45", "S 0.92 -3.72 -1.45", "Zr 2.79 1.61 -0.04", "S 4.58 0.53 1.45", "S 2.77 -0.53 -1.45", "Zr 0.92 4.79 0.00", "S 2.75 3.70 1.45", "S 0.92 2.66 -1.45", "Zr 4.60 -1.60 0.00", "S -4.58 -2.64 1.45", "Zr -4.63 1.61 -0.04", "S -2.79 0.55 1.49", "S -4.60 -0.53 -1.45", "Zr -0.92 -4.82 -0.04", "Zr -2.77 -1.60 -0.05", "S -0.92 -2.69 1.49", "S -2.76 -3.72 -1.45"], "deepest_minimum": ["Co 0.92 0.53 -1.27", "Zr -1.06 1.68 0.05", "S 0.92 0.53 1.22", "S -0.97 -0.56 -1.46", "S -0.95 3.76 1.46", "S -2.79 2.67 -1.48", "Zr 2.78 -4.80 -0.02", "Zr 0.92 -1.76 0.05", "S 2.79 -2.70 1.46", "S 0.92 -3.76 -1.48", "Zr 2.90 1.68 0.05", "S 4.65 0.53 1.46", "S 2.81 -0.56 -1.46", "Zr 0.92 4.75 -0.03", "S 2.79 3.76 1.46", "S 0.92 2.71 -1.46", "Zr 4.57 -1.58 -0.03", "S -4.58 -2.65 1.46", "Zr -4.63 1.58 -0.02", "S -2.81 0.53 1.46", "S -4.62 -0.54 -1.43", "Zr -0.94 -4.80 -0.02", "Zr -2.73 -1.58 -0.03", "S -0.95 -2.70 1.46", "S -2.78 -3.73 -1.43"], "top_of_the_path": ["Co -0.45 -0.80 -0.31", "Zr -1.07 1.64 -0.37", "S 0.71 0.49 1.25", "S -1.45 -0.23 -2.09", "S -0.92 3.65 1.33", "S -2.97 2.83 -1.60", "Zr 2.89 -4.95 0.20", "Zr 1.45 -1.90 0.58", "S 3.16 -2.89 1.92", "S 1.12 -3.65 -1.19", "Zr 2.73 1.55 -0.03", "S 4.56 0.57 1.53", "S 2.80 -0.74 -1.19", "Zr 0.92 4.75 -0.07", "S 2.73 3.67 1.41", "S 0.98 2.66 -1.55", "Zr 4.81 -1.62 0.20", "S -4.54 -2.62 1.33", "Zr -4.68 1.64 -0.08", "S -2.85 0.58 1.22", "S -4.86 -0.43 -1.60", "Zr -0.90 -4.73 -0.03", "Zr -2.88 -1.48 -0.37", "S -0.99 -2.45 1.25", "S -2.73 -3.77 -1.55"]}, "run_times": ["relaxation with r²SCAN+rVV10 in our DFT code (3 atoms): 7 s on 8 vCPUs (AMD EPYC).", "starting structures, relaxed by the learned potential PET-MAD-S 1.6 (48 atoms): 31 s on 4 vCPUs (AMD EPYC).", "r²SCAN+rVV10 relaxations in our DFT code, with searches for lower electronic states, 7 runs (48 to 49 atoms): 28 to 307 s each on 16 vCPUs (AMD EPYC).", "a search for resting places and paths, by the learned potential PET-MAD-S 1.6 (49 atoms): 556 s on 8 vCPUs (AMD EPYC).", "r²SCAN+rVV10 climbing elastic band in our DFT code, with a search for lower electronic states at its top, 3 runs (49 atoms): 557 to 891 s each on 16 vCPUs (AMD EPYC).", "single points in our DFT code, with searches for lower electronic states, by r²SCAN+rVV10, rev-vdW-DF2, RPBE, 5 runs (1 to 49 atoms): 174 to 335 s each on 16 vCPUs (AMD EPYC).", "HSE06+rVV10 single point in our DFT code, started from r²SCAN+rVV10's, with searches for lower electronic states, 4 runs (1 to 49 atoms): 26 to 36 s each on one H200.", "HSE06+rVV10 single point in our DFT code, started from r²SCAN+rVV10's, with searches for lower electronic states (49 atoms): 40 s on one H100.", "single points in our DFT code, with searches for lower electronic states, by r²SCAN+rVV10 (48 atoms): 39 s on 16 vCPUs (AMD EPYC).", "r²SCAN+rVV10 relaxation of the solid metal in our DFT code (2 atoms): 12 s on 8 vCPUs (AMD EPYC)."]}